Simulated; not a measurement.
{"material": "amorphous Ti₀.₈Sc₀.₂O₁.₉ on GaN", "family": "amorphous insulators on GaN and silicon carbide", "design": {"channel": "GaN", "host": "Ti", "guest": "Sc", "share": 0.2, "nitrogen": 0}, "what": "one cell of amorphous Ti₀.₈Sc₀.₂O₁.₉", "formula": "Sc8Ti32O76", "method": "Quenched from the melt with the learned potential PET-MAD, which also gave the vibrations, and relaxed with its cell in r²SCAN (our DFT code). The gap with vibrations is from one snapshot, so its difference from the gap at rest is noisy. A gap is at Γ. It passes over one filled level for every 20 anions, and up to as many empty ones that are spread over fewer than ten atoms. The number of empty levels that are passed over is 1 in r²SCAN, 1 in HSE06, and in dielectric-dependent PBE0 0 at rest and 3 in the snapshot. So those four gaps may not all end on the same level. With no empty level passed over in each, and the same filled ones, the gaps would be 3.49, 4.72, 5.15 and 4.76 eV. Our DFT code is version 0.2.0, and VASP is version 6.6.1, in our patched build r10. PET-MAD gives forces in two ways, as the gradient of its energy and by a quicker direct prediction, which needn't agree with it. This cell was quenched with the gradient, and the glasses in the method's own check against measurements with the direct forces. The optical permittivity is from r²SCAN in VASP.", "check_against_measurements": {"summary": "Barriers for holes were compared with 18 photoemission values from three groups, mostly of simple oxides on GaN. A change of insulator within one group's values was 0.63 eV off, against 1.03 eV for predicting no change, but among the metal oxides alone it was hardly better than predicting no change. Barriers for electrons failed the same check (1.6 eV off, no better than no change), and oxynitrides, the interface's own dipole and the other properties are unchecked.", "properties": {"barrier for holes": {"bar": "missed, with an error in a change of 0.63 eV, where 0.5 was allowed and predicting no change gives 1.03", "least_change_taken_as_resolved": "0.65 eV"}}, "failed": {"barrier for electrons": "an error in a change of 1.63 eV, against a bar of 0.50 and 1.60 for predicting no change"}}, "known_limit": "Against 12 measured cases on GaN and SiC, ten of this method's conduction edges were within about 0.8 eV, as often high as low. MgO's was about 3 eV too low, and that of an oxide of Al and Ti 1.5 eV too high. So a change in the barrier for electrons between insulators was no better than predicting none.", "caveats": ["By our own rule, a cell is partly crystallised if its cations' strongest Bragg peak is over half a perfect crystal's. Glassy ones have 0.15 to 0.4 of it, and some lie between.", "The hybrid's gaps of these glasses can miss those of real films by about 2 eV either way. Silica's is 9.9 eV against a measured 8.9 (Afanas'ev and Stesmans, 2000), and MgO's barriers on GaN are 2.3 eV for holes and 0.1 for electrons, against a measured 1.2 and 2.8 (Supardan and colleagues, 2019)."], "quench_ps": 14.1, "partly_crystallised": false, "density_g_cm3": 3.487, "optical_permittivity_zz": 4.639, "gap_ev": {"r2scan": 3.54, "hse06": 4.748, "dielectric_dependent_pbe0": 5.15, "dielectric_dependent_pbe0_with_vibrations": 4.961}, "cations": {"Sc": {"anions_around": 6.25, "median_bond_angstrom": 2.124}, "Ti": {"anions_around": 5.219, "median_bond_angstrom": 1.905}}, "largest_force_left_ev_angstrom": 0.049, "structure_from_learned_potential": {"lattice_angstrom": [[11.42, 0.0, 0.0], [0.0, 11.42, 0.0], [0.0, 0.0, 11.42]], "sites_fractional": [["O", 0.0887, 0.9292, 0.3187], ["O", 0.831, 0.3143, 0.9605], ["O", 0.0443, 0.3506, 0.3862], ["O", 0.2777, 0.2615, 0.8115], ["Ti", 0.552, 0.5584, 0.1939], ["Ti", 0.8929, 0.395, 0.3438], ["Sc", 0.5644, 0.5281, 0.9104], ["Ti", 0.0759, 0.9447, 0.4992], ["O", 0.999, 0.1536, 0.2173], ["O", 0.7192, 0.2108, 0.7532], ["O", 0.3293, 0.0842, 0.6173], ["Ti", 0.4234, 0.338, 0.8031], ["O", 0.5682, 0.6764, 0.8232], ["O", 0.6415, 0.4799, 0.0787], ["Sc", 0.9526, 0.9175, 0.1972], ["Ti", 0.4057, 0.1554, 0.011], ["Sc", 0.2501, 0.0821, 0.772], ["O", 0.0976, 0.9263, 0.0879], ["O", 0.795, 0.6745, 0.57], ["Ti", 0.1563, 0.2199, 0.1777], ["O", 0.5333, 0.8979, 0.2232], ["Ti", 0.0189, 0.2138, 0.4799], ["O", 0.0366, 0.5121, 0.57], ["Ti", 0.608, 0.2743, 0.6281], ["O", 0.0264, 0.2724, 0.6212], ["O", 0.6819, 0.9868, 0.8913], ["Ti", 0.3104, 0.476, 0.1313], ["O", 0.446, 0.422, 0.2209], ["O", 0.3937, 0.2911, 0.4134], ["O", 0.2183, 0.3593, 0.2294], ["O", 0.4748, 0.1029, 0.1382], ["O", 0.8535, 0.2535, 0.4149], ["O", 0.476, 0.2847, 0.9458], ["Ti", 0.2088, 0.9398, 0.21], ["O", 0.4458, 0.7925, 0.5071], ["O", 0.6872, 0.7363, 0.3892], ["O", 0.6495, 0.8535, 0.7187], ["O", 0.2098, 0.9265, 0.8541], ["O", 0.1084, 0.6615, 0.9749], ["Ti", 0.5298, 0.0582, 0.2894], ["Ti", 0.7603, 0.3553, 0.811], ["Ti", 0.3076, 0.2287, 0.5277], ["O", 0.9968, 0.53, 0.2739], ["Ti", 0.253, 0.5734, 0.8796], ["O", 0.0068, 0.8406, 0.8842], ["O", 0.8267, 0.42, 0.6822], ["O", 0.4461, 0.6558, 0.2871], ["O", 0.5718, 0.5948, 0.5632], ["Ti", 0.9009, 0.2126, 0.1036], ["O", 0.4116, 0.8767, 0.7159], ["Ti", 0.3464, 0.7235, 0.3917], ["Ti", 0.0185, 0.9918, 0.8024], ["Ti", 0.5316, 0.3467, 0.3555], ["O", 0.9568, 0.0605, 0.4749], ["O", 0.6125, 0.3648, 0.5017], ["O", 0.4512, 0.2631, 0.6556], ["O", 0.7682, 0.9415, 0.5469], ["O", 0.8813, 0.0181, 0.7497], ["Ti", 0.6513, 0.8152, 0.875], ["Sc", 0.7708, 0.093, 0.4415], ["O", 0.9866, 0.8215, 0.5206], ["Ti", 0.684, 0.8367, 0.2496], ["O", 0.8276, 0.4959, 0.4521], ["Ti", 0.1134, 0.4098, 0.6678], ["O", 0.7427, 0.5019, 0.8924], ["O", 0.8472, 0.8643, 0.3284], ["O", 0.6295, 0.4968, 0.3236], ["O", 0.2549, 0.2065, 0.0408], ["Ti", 0.1383, 0.2794, 0.9153], ["O", 0.1868, 0.5439, 0.7495], ["O", 0.238, 0.4433, 0.9913], ["O", 0.102, 0.9926, 0.6637], ["Ti", 0.7636, 0.0278, 0.0249], ["Ti", 0.3746, 0.9426, 0.5413], ["O", 0.2381, 0.8881, 0.4952], ["O", 0.849, 0.3659, 0.1846], ["Sc", 0.7164, 0.0258, 0.7089], ["O", 0.0613, 0.3744, 0.8225], ["O", 0.4363, 0.0257, 0.4155], ["O", 0.2476, 0.6127, 0.4314], ["O", 0.6493, 0.1297, 0.5663], ["Ti", 0.039, 0.6103, 0.1392], ["Sc", 0.5324, 0.7368, 0.6572], ["Ti", 0.681, 0.5876, 0.4574], ["Sc", 0.1524, 0.4895, 0.3506], ["Ti", 0.9346, 0.6891, 0.9004], ["Ti", 0.8265, 0.8151, 0.4809], ["O", 0.4288, 0.5851, 0.0649], ["O", 0.3918, 0.0485, 0.8891], ["O", 0.3, 0.868, 0.0587], ["O", 0.2049, 0.5811, 0.1904], ["Ti", 0.381, 0.8767, 0.8736], ["O", 0.095, 0.1318, 0.855], ["O", 0.3009, 0.7288, 0.8841], ["Ti", 0.891, 0.5506, 0.6191], ["O", 0.5949, 0.3881, 0.7755], ["O", 0.9135, 0.0685, 0.0055], ["O", 0.1748, 0.1651, 0.4611], ["O", 0.5941, 0.2125, 0.3146], ["O", 0.2414, 0.362, 0.5857], ["Sc", 0.4374, 0.779, 0.1369], ["O", 0.9157, 0.565, 0.0324], ["O", 0.3994, 0.4936, 0.8315], ["O", 0.7883, 0.7513, 0.9202], ["O", 0.7769, 0.9016, 0.1232], ["Ti", 0.1609, 0.8248, 0.9693], ["O", 0.6257, 0.7074, 0.1612], ["O", 0.2409, 0.0918, 0.229], ["Ti", 0.7972, 0.4517, 0.0413], ["O", 0.3075, 0.827, 0.2729], ["O", 0.7477, 0.1528, 0.1185], ["O", 0.0513, 0.2842, 0.0541], ["O", 0.6773, 0.0029, 0.3253], ["O", 0.9902, 0.7475, 0.1686], ["O", 0.5102, 0.8404, 0.9668], ["O", 0.9344, 0.625, 0.7623]]}, "structure_after_r2scan": {"lattice_angstrom": [[11.592, -0.021, -0.093], [-0.021, 11.301, -0.023], [-0.093, -0.023, 11.298]], "sites_fractional": [["O", 0.0889, 0.9265, 0.3187], ["O", 0.8329, 0.3153, 0.9576], ["O", 0.0438, 0.3471, 0.3818], ["O", 0.273, 0.2658, 0.8078], ["Ti", 0.5536, 0.557, 0.192], ["Ti", 0.8944, 0.3957, 0.3431], ["Sc", 0.5628, 0.5229, 0.9108], ["Ti", 0.0763, 0.9437, 0.4978], ["O", 0.0015, 0.1509, 0.2184], ["O", 0.713, 0.2092, 0.7557], ["O", 0.3251, 0.0855, 0.6175], ["Ti", 0.419, 0.3382, 0.8004], ["O", 0.5679, 0.6749, 0.8269], ["O", 0.6425, 0.4768, 0.0783], ["Sc", 0.9546, 0.9194, 0.1959], ["Ti", 0.4016, 0.1598, 0.0136], ["Sc", 0.2431, 0.0843, 0.7704], ["O", 0.1001, 0.9287, 0.0878], ["O", 0.7975, 0.6741, 0.5724], ["Ti", 0.157, 0.2208, 0.1818], ["O", 0.5332, 0.8957, 0.2233], ["Ti", 0.0211, 0.211, 0.4775], ["O", 0.0366, 0.5111, 0.5663], ["Ti", 0.6022, 0.2712, 0.629], ["O", 0.0322, 0.2706, 0.6211], ["O", 0.6783, 0.9879, 0.8913], ["Ti", 0.3112, 0.4764, 0.135], ["O", 0.4479, 0.4177, 0.2186], ["O", 0.3969, 0.2847, 0.4103], ["O", 0.221, 0.3606, 0.2352], ["O", 0.4718, 0.1047, 0.1408], ["O", 0.8548, 0.254, 0.415], ["O", 0.4715, 0.2885, 0.947], ["Ti", 0.2093, 0.9382, 0.2114], ["O", 0.4435, 0.7915, 0.5085], ["O", 0.6889, 0.737, 0.39], ["O", 0.6478, 0.8508, 0.7179], ["O", 0.208, 0.9262, 0.8518], ["O", 0.1101, 0.6605, 0.9718], ["Ti", 0.5284, 0.054, 0.2913], ["Ti", 0.7587, 0.3555, 0.8091], ["Ti", 0.3062, 0.2284, 0.5231], ["O", 0.0004, 0.5327, 0.2751], ["Ti", 0.2521, 0.5744, 0.8778], ["O", 0.0067, 0.8424, 0.8851], ["O", 0.8275, 0.4185, 0.681], ["O", 0.4473, 0.6522, 0.2876], ["O", 0.5754, 0.5959, 0.5643], ["Ti", 0.9051, 0.2124, 0.104], ["O", 0.411, 0.8778, 0.7174], ["Ti", 0.3491, 0.719, 0.3916], ["Ti", 0.0162, 0.9948, 0.8034], ["Ti", 0.5326, 0.3437, 0.3551], ["O", 0.9565, 0.0581, 0.4712], ["O", 0.6115, 0.3652, 0.5044], ["O", 0.4463, 0.2641, 0.6526], ["O", 0.7728, 0.9425, 0.5482], ["O", 0.8791, 0.0223, 0.7539], ["Ti", 0.6498, 0.8151, 0.8768], ["Sc", 0.7705, 0.0949, 0.4409], ["O", 0.9878, 0.8191, 0.5212], ["Ti", 0.6858, 0.8376, 0.25], ["O", 0.8285, 0.4973, 0.4502], ["Ti", 0.1176, 0.4112, 0.6643], ["O", 0.7402, 0.5032, 0.8908], ["O", 0.8491, 0.8618, 0.3264], ["O", 0.6293, 0.4954, 0.3243], ["O", 0.2538, 0.2108, 0.0438], ["Ti", 0.1383, 0.2857, 0.9176], ["O", 0.1925, 0.5484, 0.7409], ["O", 0.238, 0.4443, 0.9925], ["O", 0.0985, 0.9971, 0.6644], ["Ti", 0.7649, 0.029, 0.0243], ["Ti", 0.3722, 0.9418, 0.5444], ["O", 0.2363, 0.8885, 0.4983], ["O", 0.851, 0.3668, 0.1832], ["Sc", 0.7154, 0.024, 0.7081], ["O", 0.0648, 0.3819, 0.8216], ["O", 0.4364, 0.0237, 0.4175], ["O", 0.2526, 0.6083, 0.4362], ["O", 0.6474, 0.1274, 0.5648], ["Ti", 0.0424, 0.6095, 0.1386], ["Sc", 0.5285, 0.7346, 0.66], ["Ti", 0.6826, 0.5873, 0.459], ["Sc", 0.1525, 0.4886, 0.3569], ["Ti", 0.9337, 0.6912, 0.9026], ["Ti", 0.8297, 0.8147, 0.4818], ["O", 0.4286, 0.5846, 0.065], ["O", 0.3847, 0.0527, 0.8901], ["O", 0.2995, 0.8694, 0.0592], ["O", 0.2061, 0.5825, 0.1925], ["Ti", 0.3794, 0.8801, 0.876], ["O", 0.0939, 0.1352, 0.8586], ["O", 0.3002, 0.7294, 0.8851], ["Ti", 0.8934, 0.5496, 0.6191], ["O", 0.5917, 0.3864, 0.7755], ["O", 0.9144, 0.067, 0.0083], ["O", 0.1731, 0.1604, 0.4572], ["O", 0.5975, 0.2088, 0.318], ["O", 0.2401, 0.3665, 0.5721], ["Sc", 0.4354, 0.7771, 0.1364], ["O", 0.9181, 0.5642, 0.0306], ["O", 0.3977, 0.4948, 0.8299], ["O", 0.7887, 0.7533, 0.9184], ["O", 0.7764, 0.9019, 0.1223], ["Ti", 0.1617, 0.825, 0.9679], ["O", 0.6241, 0.7058, 0.1597], ["O", 0.2414, 0.0918, 0.2317], ["Ti", 0.7975, 0.4532, 0.0393], ["O", 0.3083, 0.824, 0.2733], ["O", 0.7526, 0.1544, 0.1202], ["O", 0.0524, 0.2872, 0.0571], ["O", 0.6774, 0.9997, 0.326], ["O", 0.9912, 0.7488, 0.1606], ["O", 0.5078, 0.8425, 0.9674], ["O", 0.9372, 0.6242, 0.7638]]}, "run_times": ["r²SCAN and HSE06 on the channel's crystal in our DFT code (4 atoms): 11 s on 16 vCPUs (Intel Xeon).", "melt and quench of the insulator on the channel with PET-MAD, 10 runs (293 atoms): 1,349 to 1,757 s each on 16 vCPUs (AMD EPYC, Intel Xeon).", "r²SCAN relaxation of the stack in our DFT code, 10 runs (383 atoms): 433 to 1,318 s each on 16 vCPUs (Intel Xeon).", "melt, quench and vibrations of the glass with PET-MAD, on its energy's gradient, 6 runs (116 atoms): 4,211 to 4,891 s each on 4 vCPUs (AMD EPYC).", "r²SCAN relaxation of the glass in our DFT code, 6 runs (116 atoms): 177 to 601 s each on 16 vCPUs (AMD EPYC, Intel Xeon).", "levels of the glass in our DFT code, once with HSE06 and twice with dielectric-dependent PBE0, 6 runs (116 atoms): 321 to 1,067 s each on 16 vCPUs (AMD EPYC, Intel Xeon)."]}